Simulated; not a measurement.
{"formula": "NbFeSb", "space_group": "F-43m", "property": "pair of antisites", "of": {"defect": "Nb and Sb on each other's sites", "charge": 0}, "method": {"name": "r²SCAN supercell, relaxed in a fixed cell", "program": "dft", "known_error": "It wasn't checked against measurement; in our tests larger cells changed it by up to 0.52 eV, and may change it by more where the two atoms aren't neighbours or leave their sites."}, "notes": ["Two nearby atoms of unlike elements, from among Fe, Nb and Sb, were exchanged in a supercell of 60 atoms that repeats every 11.1 Å, and all atoms were relaxed in the fixed cell.", "Only the neutral defect was calculated, though in a crystal with a gap a charged one may cost less.", "The values leave out spin–orbit coupling."], "caution": "The crystal's structure or ground state is in some doubt; see the notes after the results.", "structure": {"cell": {"a": 5.925}, "sites": [["Nb", "4a", 0, 0, 0], ["Fe", "4c", 0.25, 0.25, 0.25], ["Sb", "4b", 0.5, 0.5, 0.5]], "relaxed_in": "r²SCAN", "starting_structure": "a calculated one from the Materials Project"}, "values": {"energy_to_exchange_two_nearby_atoms_eV": 3.67}, "ground_state": {"method": "r²SCAN", "program": "dft", "energy_above_hull_meV_per_atom": 0, "magnetic_order": "none"}, "notes_on_the_results": {"notes": ["The cheapest pair is Nb–Sb (2.96 Å), whose exchange takes 3.67 eV.", "The mean distance to the atoms that were nearest to each site goes from 2.57 to 2.58 Å with Sb on Nb's site (4 Fe) and from 2.57 to 2.46 Å with Nb on Sb's site (4 Fe).", "The crystal's gap in r²SCAN is 0.74 eV, and the swap leaves no level deep in it, and no free electrons or holes.", "A learned potential (PET-OMat) gave DFT its first guess, and found no other low minimum by pushing the atoms around this pair, leaving aside any in which it goes back. Further pairs were relaxed only with that potential, which puts Fe–Nb (2.57 Å) and Fe–Sb (2.57 Å) higher, though it can misrank them.", "The remaining notes are on the crystal's structure and ground state.", "Without spin–orbit coupling, a narrow gap in r²SCAN of a compound of Sb, Te, Hg or Tl can be too wide as well as too narrow."]}, "run_times": {"this_property": ["The learned potential PET-OMat, relaxations of a supercell with an antisite pair (60 atoms, 3 defect positions): 24 s on 16 vCPUs (AMD EPYC).", "r²SCAN relaxation in a fixed cell, 2 runs (60 atoms, 2×2×2 k-mesh): 37 s (4 steps) and 49 s (6 steps) on 16 vCPUs (AMD EPYC).", "r²SCAN single point, 3 runs (60 atoms): from 87 s (2×2×2 k-mesh, spin-polarised) to 1.8 min (45 k-points) on 16 vCPUs (AMD EPYC), summing to 4.8 min.", "r²SCAN single point, 2 runs (3 atoms): 5 s (160 k-points) and 10 s (900 k-points) on 4 vCPUs (AMD EPYC).", "Together these used 1.8 vCPU-hours.", "Its runs, timed or not, include those on the perfect crystal."]}}